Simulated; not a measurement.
{"formula": "Ce2Br2Cl3", "space_group": "C2/m", "property": "Bader charges", "method": {"name": "r²SCAN+U (U = 1 eV on Ce), with Bader's analysis of the density", "program": "our DFT code", "known_error": "In our tests on over 100 crystals, our DFT code's and VASP's mean charges of an element differed by 0.01 e in the median, and by about 0.3 e at most, in perchlorates, where our DFT code's match a calculation with all the electrons."}, "notes": ["Sites are numbered by element in the order of the structure's list, and are given only where an element's atoms differ by 0.05 e or more.", "A Bader charge is not an oxidation state: in a salt it's usually smaller, and in an alloy it also counts how the atoms share the space.", "Our own script averages the atoms' charges, and gives any maximum of the density on a bond between two like atoms of a non-metal or metalloid to those atoms.", "The remaining notes are on the crystal's structure and ground state.", "In our tests on UO₂, CeO₂ and CeF₃, the gap in r²SCAN+U was about 1 to 3 eV too narrow (against the measured gaps in Chen and Kaltsoyannis, J. Phys. Chem. C 126, 11426, 2022; Lukens et al., Chemical Science, 2023; and Itoh et al., Journal of Luminescence, 2009).", "r²SCAN+U can choose the wrong magnetic order, or give one to a crystal that really has none."], "values": {"mean_charges_e": {"Ce": 1.87, "Br": -0.73, "Cl": -0.76}, "charges_of_unlike_sites_e": {"Cl1": -0.8, "Cl2": -0.74}, "mean_basin_volumes_Å3": {"Ce": 21.3, "Br": 33.8, "Cl": 26.9}}, "structure": {"cell": {"a": 11.225, "b": 4.473, "c": 8.153, "beta": 111.09}, "sites": [["Ce", "4i", 0.3435, 0, 0.7819], ["Br", "4i", 0.3488, 0, 0.1859], ["Cl", "2a", 0, 0, 0], ["Cl", "4i", 0.1307, 0, 0.4376]], "relaxed_in": "r²SCAN+U (U = 1 eV on Ce)", "starting_structure": "a calculated one from the Alexandria database"}, "ground_state": {"method": "r²SCAN+U", "program": "our DFT code", "energy_above_hull_meV_per_atom": 0, "magnetic_order": "antiferromagnetic"}, "run_times": {"this_property": ["Our DFT code, r²SCAN+U single point with Bader charges (14 atoms, 120 k-points, spin-polarised): 71 s on 16 vCPUs (Intel Xeon)."]}}